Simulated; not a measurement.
{"stack_from_the_bottom_up": "Mo(110) | 4 atomic planes of Rh(111) | Mo(110)", "subject": "The electrical resistance and the adhesion of a thin crystalline layer between two conductors, as at the floor of a via in a chip's wiring.", "series": ["Conductors on both sides of 4 atomic planes of Rh(111) (what changes is the conductor, and with it the match of the lattices)", "Liners between two crystals of Mo(110) (what changes is the liner, which is one sheet, a film of about 1 nm, or a few such films)"], "method": {"structure": "Plane-wave PAW r²SCAN in our DFT code, at 0 K, with a smooth cutoff centred on 450 eV and no spin–orbit coupling. The slab has 74 atoms and 36 Å², with vacuum beyond it and a dipole correction. Its crystals share one plane lattice, at which each bulk was relaxed along the normal. Each lead's outer planes keep that bulk's spacing, and the upper ones move as one block. The rest was relaxed with 24 k-points in the plane and 0.2 eV of Gaussian smearing, without spin.", "search": "The learned potentials PET-MAD-XS and PET-MAD proposed forms, in 360 relaxations and short anneals. Those varied each crystal's translation and twin, and the number of each lead's atoms at its face (by whole formula units), which come from or go to its bulk. 2 of 2 independent searches ended within 0.01 J/m² of PET-MAD's lowest. r²SCAN relaxed 5 forms, and the lowest that kept both leads' crystals whole is given, whose start PET-MAD had put 0.01 J/m² over its own. The faces, their terminations and orientation, and the repeat were chosen, and not searched. The interfaces were kept sharp, so mixing and reaction weren't tried.", "resistance": "Landauer transmission at zero bias between two semi-infinite perfect crystals, from plane-wave PAW DFT in our DFT code, in r²SCAN, PBEsol and LAK (the meta-GGA of Lebeda, Aschebrock and Kümmel), all on one structure. The junction's potential comes from a slab of 124 atoms, with about 15 Å or more of each crystal, k-points that span 38 Å or more, a Gaussian smearing of 0.1 eV and no search for lower electronic states. Each crystal's potential comes from a bulk run of its own. The plane waves fade out smoothly around 450 eV in r²SCAN, 360 eV in PBEsol and 570 eV in LAK. The conductance per area, G, is averaged over the electrons' energies at 300 K, with the atoms at rest, and is summed over 128 inequivalent k-points in r²SCAN, on a fixed mesh of 18×14. With G₁ and G₂ the perfect crystals' ballistic conductances, the specific resistance is 1/G − (1/G₁ + 1/G₂)/2, a formula that takes the arriving electrons' directions to be randomised. 1 fΩ m² is 10⁻¹⁵ Ω m².", "adhesion": "The work of adhesion parts two materials. A bare lead is left with a perfect, pure face, for which any atoms come from or go to its bulk, and a film stays on its other side. The stack has the same layers from both ends, so only its upper side was parted. Each half keeps the stack's plane lattice, and was shaken and relaxed by r²SCAN, with no search for reconstructions. The energies are single points with 46 k-points and 0.15 eV of smearing, extrapolated to none, each with a search for lower electronic states, which tries other magnetic orders in r²SCAN only. PBEsol and RPBE use r²SCAN's structures, scaled evenly to their own mean volume of the two leads."}, "checks_and_errors": {"resistance": "This method missed its lab check. On sharp joins of 27 pairs of elemental metals, the main method differed from the resistances measured in cold, mostly sputtered multilayers by a factor of 1.8 on average, with 16 too high, and several off by over threefold. A magnet counted by a quarter of the sum of its two spins' resistances. Without the 4 pairs that mix most in those samples the mean factor was 1.6. Where two pairs' measurements differ by over 75%, it ordered them rightly 83% of the time. Through a layer of h-BN it was many orders of magnitude under the one measurement, whose transferred sheet may not have been in clean contact. We found no usable measurement for a conducting liner, a residue or a compound's join. As a second code, SIESTA with TBtrans repeated 88 of our smaller junctions in PBEsol, on the same structures and by the same formula. Of those, 53 had a liner or residue, and 81 were drawn at random. It gave no result on 2 more. It hadn't finished 2 more. Our DFT code's whole resistance differed from SIESTA's by a median 1.9%, and by at most 17%.", "adhesion": "Works of adhesion missed our lab check, on 12 similar pairs, nearly all with Cu. Clean cells at 0 K differed from the measurements, most of which were made hot, by 99% of their size on average (10 too high).", "our_tests_of_these_stacks": "In 12 stacks, longer leads with refined k-points moved the resistance by under 4%, but by 9% through graphene. In eight, denser k-points moved the work by under 1%. Relaxing 4 Å more of each lead moved the work by up to 3%, and the resistance by up to 4% in six joins and by 5, 9 and 21% through three crystalline films. In 11 such stacks drawn at random, a search of twice the effort from another seed found a form over 0.01 J/m² lower once, by 0.08 J/m². The match matters more: Mo(001) | TiN(001) | Mo(001) had about three times the resistance and twice the adhesion with Mo[100] along TiN[110], atom for atom, as with their cube axes aligned, at 8:9 cells.", "limits": "The film has no vacancies or grain boundaries, and its atoms are at rest, so it lacks a real film's own resistivity, and its resistance needn't rise with its thickness. A real liner is often amorphous, off its formula or oxidised. A small repeat has no widely spaced misfit dislocations, and fixes the crystals' orientation and strain."}, "layers_in_r²SCAN": {"lower Mo": {"crystal": "bcc", "surface_cells": 5, "principal_strains_in_the_plane_percent": [1.5, 0.8], "strain_along_the_normal_percent": -1.0}, "Rh": {"crystal": "fcc", "surface_cells": 6, "principal_strains_in_the_plane_percent": [-1.5, -2.8], "height_from_its_lowest_atom_to_its_highest_A": 7.11, "mean_and_largest_distance_of_an_atom_from_its_crystal's_site_A": [0.07, 0.22], "least_angle_between_its_closest_rows_and_those_of_the_crystal_below_deg": 19}, "upper Mo": {"crystal": "bcc", "surface_cells": 5, "principal_strains_in_the_plane_percent": [1.5, 0.8], "strain_along_the_normal_percent": -1.0, "least_angle_between_its_closest_rows_and_those_of_the_crystal_below_deg": 19}, "atoms_added_to_the_lower_and_the_upper_lead's_perfect_face": [0, 0]}, "resistance": {"by_method": {"r²SCAN": {"specific_resistance_fOhm_m2": 1.73, "conductance_per_fOhm_m2": 0.3817, "perfect_crystal's_ballistic_conductance_per_fOhm_m2": 1.12, "percent_of_channels_reflected": 66.0, "change_in_the_resistance_on_every_other_k_point_percent": 0.3}, "PBEsol": {"specific_resistance_fOhm_m2": 1.64, "conductance_per_fOhm_m2": 0.3999, "perfect_crystal's_ballistic_conductance_per_fOhm_m2": 1.16, "percent_of_channels_reflected": 65.6, "change_in_the_resistance_on_every_other_k_point_percent": 2.2}, "LAK": {"specific_resistance_fOhm_m2": 1.85, "conductance_per_fOhm_m2": 0.3605, "perfect_crystal's_ballistic_conductance_per_fOhm_m2": 1.09, "percent_of_channels_reflected": 66.9, "change_in_the_resistance_on_every_other_k_point_percent": -0.6}}, "range_across_methods_as_percent_of_their_mean": 12.2, "what_it_adds_to_a_via_of_10_by_10_nm_in_r²SCAN_ohm": 17.3}, "adhesion": {"Rh | upper Mo": {"work_of_adhesion_J_m2": {"r²SCAN": 4.84, "PBEsol": 5.11, "RPBE": 4.07}, "work_functions_of_the_parted_faces_in_r²SCAN_eV": {"lower half": 5.15, "upper half": 4.47}}}, "with_copper_for_comparison": {"Cu(111) | 4 atomic planes of Rh(111) | Cu(111)": {"specific_resistance_fOhm_m2": {"r²SCAN": 0.265, "PBEsol": 0.264, "LAK": 0.257}, "work_of_adhesion_J_m2": {"r²SCAN": 3.64, "PBEsol": 3.87, "RPBE": 2.79}}}, "bonds_and_charges_in_r²SCAN": {"lower Mo | Rh": {"spacing_of_the_two_first_layers_A": 2.26, "their_ranges_of_heights_A": [0.04, 0.31], "pairs_of_the_two_materials": {"Mo-Rh": {"shortest_A": 2.44, "within_3.44_A": {"per_nm2": 44.6, "mean_A": 2.81}}}, "atoms_at_the_interface": {"lower Mo": {"Mo": {"atoms": 5, "mean_bader_charge_e": 0.28}}, "Rh": {"Rh": {"atoms": 6, "mean_bader_charge_e": -0.24}}}}, "Rh | upper Mo": {"spacing_of_the_two_first_layers_A": 2.26, "their_ranges_of_heights_A": [0.31, 0.04], "pairs_of_the_two_materials": {"Rh-Mo": {"shortest_A": 2.44, "within_3.44_A": {"per_nm2": 44.6, "mean_A": 2.81}}}, "atoms_at_the_interface": {"Rh": {"Rh": {"atoms": 6, "mean_bader_charge_e": -0.24}}, "upper Mo": {"Mo": {"atoms": 5, "mean_bader_charge_e": 0.28}}}}, "the leads' deeper relaxed planes": {"lower Mo": {"Mo": {"atoms": 10, "mean_bader_charge_e": 0.02}}, "upper Mo": {"Mo": {"atoms": 10, "mean_bader_charge_e": 0.02}}}, "net_bader_charge_e_per_nm2": {"lower Mo": 4.2, "Rh": -8.3, "upper Mo": 4.2}}, "notes": ["r²SCAN found moments of up to 0.2 μB in the lower half, counting the slab's far faces. The other methods' single points lost them, so those moments may be an artefact of r²SCAN."], "structure": {"about": "The relaxed slab. Its first 10 atoms and its next 10 are perfect crystal, which the lower and the upper lead continue.", "cell_A": [[5.2749, 0.0, 0.0], [-1.3979, 6.8057, 0.0], [0.0, 0.0, 42.0]], "atoms_A": [["Mo", 0.496, 2.722, 8.706], ["Mo", 0.992, 5.445, 8.706], ["Mo", 2.885, 1.361, 8.706], ["Mo", 3.381, 4.083, 8.706], ["Mo", 0.0, 0.0, 8.706], ["Mo", 1.939, 3.403, 6.5], ["Mo", 2.434, 6.125, 6.5], ["Mo", 4.328, 2.042, 6.5], ["Mo", -0.451, 4.764, 6.5], ["Mo", 1.443, 0.681, 6.5], ["Mo", 1.761, 4.941, 33.231], ["Mo", 1.265, 2.219, 33.231], ["Mo", -0.629, 6.303, 33.231], ["Mo", 4.151, 3.58, 33.231], ["Mo", 3.655, 0.858, 33.231], ["Mo", 3.204, 5.622, 35.437], ["Mo", 2.708, 2.9, 35.437], ["Mo", 2.212, 0.177, 35.437], ["Mo", 0.318, 4.261, 35.437], ["Mo", -0.178, 1.539, 35.437], ["Mo", 1.374, 0.706, 15.333], ["Mo", 1.964, 3.385, 15.297], ["Mo", 2.437, 6.123, 15.31], ["Mo", 4.298, 2.051, 15.306], ["Mo", -0.374, 4.746, 15.333], ["Mo", 2.874, 1.355, 13.112], ["Mo", 3.395, 4.087, 13.112], ["Mo", 5.27, -0.003, 13.127], ["Mo", 0.495, 2.721, 13.112], ["Mo", 0.998, 5.446, 13.125], ["Mo", 4.326, 2.038, 10.912], ["Mo", -0.449, 4.765, 10.918], ["Mo", 1.441, 0.68, 10.918], ["Mo", 1.941, 3.405, 10.911], ["Mo", 2.434, 6.124, 10.913], ["Rh", -0.911, 4.984, 17.705], ["Rh", 1.752, 4.95, 17.5], ["Rh", 3.115, 2.707, 17.601], ["Rh", 0.496, 2.7, 17.413], ["Rh", 1.876, 0.408, 17.723], ["Rh", 4.506, 0.442, 17.515], ["Rh", -0.869, 6.482, 19.875], ["Rh", 1.787, 6.47, 19.875], ["Rh", 3.091, 4.201, 19.872], ["Rh", 0.464, 4.199, 19.842], ["Rh", 1.807, 1.948, 19.846], ["Rh", 4.455, 1.943, 19.85], ["Rh", 3.084, 5.718, 22.083], ["Rh", 0.457, 5.713, 22.087], ["Rh", 1.8, 3.462, 22.092], ["Rh", 4.448, 3.46, 22.061], ["Rh", 0.476, 1.191, 22.059], ["Rh", 3.133, 1.18, 22.059], ["Rh", 1.766, 4.961, 24.521], ["Rh", -0.852, 4.955, 24.332], ["Rh", 0.513, 2.71, 24.435], ["Rh", 3.176, 2.677, 24.231], ["Rh", 4.431, 0.413, 24.418], ["Rh", 1.786, 0.448, 24.21], ["Mo", 2.632, 2.915, 26.601], ["Mo", 2.282, 0.148, 26.6], ["Mo", 0.294, 4.276, 26.637], ["Mo", -0.179, 1.539, 26.624], ["Mo", 3.236, 5.611, 26.628], ["Mo", 4.138, 3.572, 28.822], ["Mo", 3.662, 0.856, 28.808], ["Mo", 1.764, 4.938, 28.822], ["Mo", 1.261, 2.213, 28.81], ["Mo", -0.615, 6.304, 28.822], ["Mo", 0.317, 4.257, 31.024], ["Mo", -0.176, 1.537, 31.023], ["Mo", 3.207, 5.624, 31.024], ["Mo", 2.707, 2.897, 31.017], ["Mo", 2.214, 0.176, 31.017]]}, "run_times": ["r²SCAN relaxation of a bulk crystal, in our DFT code, 2 runs (1 atoms): 4 s each on 8 vCPUs (AMD EPYC).", "r²SCAN relaxation of the bulk crystals on their common plane lattice, in our DFT code (1 atoms): 58 s on 16 vCPUs (AMD EPYC).", "search for the stack's forms with the learned potentials PET-MAD-XS and PET-MAD, 2 runs (74 atoms): 263 to 370 s each on 16 vCPUs (AMD EPYC).", "r²SCAN relaxation of the stack, in our DFT code, 5 runs (74 atoms): 590 to 2,412 s each on 16 vCPUs (AMD EPYC, Intel Xeon).", "r²SCAN single point, in our DFT code, 3 runs (25 to 74 atoms): 607 to 1,641 s each on 16 vCPUs (AMD EPYC, Intel Xeon).", "r²SCAN relaxation of one of the parted halves, in our DFT code, 2 runs (25 to 49 atoms): 52 to 110 s each on 16 vCPUs (AMD EPYC).", "PBEsol relaxation of a bulk crystal, in our DFT code (1 atoms): 6 s on 8 vCPUs (AMD EPYC).", "PBEsol single point, in our DFT code, 3 runs (25 to 74 atoms): 293 to 599 s each on 16 vCPUs (AMD EPYC, Intel Xeon).", "RPBE relaxation of a bulk crystal, in our DFT code (1 atoms): 6 s on 8 vCPUs (AMD EPYC).", "RPBE single point, in our DFT code, 3 runs (25 to 74 atoms): 203 to 1,142 s each on 16 vCPUs (Intel Xeon).", "r²SCAN transmission in our DFT code (124 atoms): 1,055 s on 32 vCPUs (Intel Xeon).", "PBEsol transmission in our DFT code (124 atoms): 769 s on 32 vCPUs (AMD EPYC).", "LAK transmission in our DFT code (124 atoms): 1,594 s on 32 vCPUs (Intel Xeon)."]}